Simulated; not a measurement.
{"formula": "C13H9ClOS", "space_group": "P2_1", "property": "spin–orbit splittings at the band edges", "method": {"name": "r²SCAN with spin–orbit coupling", "program": "dft", "known_error": "In our tests on 11 semiconductors with no atom heavier than tellurium, r²SCAN's split-off energies were typically 5% under the measured ones (in Carrier and Wei, arXiv:cond-mat/0403409), while its gaps are usually too narrow, and its spin splittings have had only one test against measurement (Sakano et al., arXiv:1205.3005)."}, "notes": ["The bands, and so the gap, were made self-consistent with spin–orbit coupling, with no atom moved.", "Coordinates of k are in the reciprocal axes of the conventional cell.", "The remaining notes are on the crystal's structure and ground state.", "In a crystal of molecules, the gap in r²SCAN+rVV10 was typically 35 to 45% narrower than by G₀W₀ in our tests."], "structure": {"cell": {"a": 5.825, "b": 4.819, "c": 19.216, "beta": 94.89}, "sites": [["C", "2a", 0.0163, 0.0308, 0.423], ["C", "2a", 0.007, 0.4521, 0.8751], ["C", "2a", 0.0423, 0.2182, 0.6763], ["C", "2a", 0.1157, 0.3354, 0.6151], ["C", "2a", 0.1704, 0.8033, 0.3017], ["C", "2a", 0.136, 0.8641, 0.7692], ["C", "2a", 0.1925, 0.0254, 0.716], ["C", "2a", 0.2249, 0.1114, 0.3993], ["C", "2a", 0.2309, 0.4913, 0.8589], ["C", "2a", 0.3032, 1, 0.3389], ["C", "2a", 0.2815, 0.1338, 0.9401], ["C", "2a", 0.3096, 0.692, 0.8082], ["C", "2a", 0.3862, 0.3061, 0.8965], ["H", "2a", 0.0396, 0.3564, 0.2162], ["H", "2a", 0.0426, 0.6208, 0.53], ["H", "2a", 0.1481, 0.059, 0.1452], ["H", "2a", 0.2311, 0.7203, 0.2542], ["H", "2a", 0.2793, 0.2715, 0.5972], ["H", "2a", 0.369, 1.0141, 0.7016], ["H", "2a", 0.3571, -0.0287, 0.9733], ["H", "2a", 0.4632, 0.0709, 0.3204], ["H", "2a", 0.4329, 0.7976, 0.1114], ["O", "2a", 0.4827, 0.2095, 0.2002], ["S", "2a", -0.0101, 0.1933, 0.9349], ["Cl", "2a", 0.3898, 0.3614, 0.4455]], "relaxed_in": "r²SCAN+rVV10", "starting_structure": "a measured one from the Crystallography Open Database"}, "values": {"r²SCAN_gap_without_the_coupling_eV": 2.24, "r²SCAN_gap_with_the_coupling_eV": 2.24, "valence_top_at": "near k = (0.5, 0.48, −0.5)", "conduction_bottom_at": "Γ", "valence_spin_splitting_meV": 0, "conduction_spin_splitting_meV": 0, "conduction_spin_splitting_coefficient_α_eV_Å": "under 0.05"}, "ground_state": {"method": "r²SCAN+rVV10", "program": "dft", "energy_above_hull_meV_per_atom": 230, "magnetic_order": "none"}, "notes_on_the_results": {"notes": ["Without the coupling, neither edge is a threefold level that lies clear of the other bands, so no split-off energy is given.", "Spins at the valence edge: the band's two branches lie within 1 meV of each other. The edge lies 0.027 Å⁻¹ from the zone-boundary point k = (0.5, 0.5, −0.5), where time reversal makes them meet, and 2.0 meV higher than the band there. That is more than the splitting, so the edge has been moved by something else, and no linear coefficient describes it.", "Spins at the conduction edge: the band's two branches lie within 1 meV of each other. Near Γ they have no splitting that is linear in k, or one with a coefficient under 0.05 eV Å.", "The remaining notes are on the crystal's structure and ground state.", "Its volume ends 7% smaller than in the measured structure from which it began. The calculation leaves out thermal and zero-point expansion."]}, "run_times": {"this_property": ["r²SCAN single point (50 atoms, 18 k-points): 26 s on 4 vCPUs (AMD EPYC).", "r²SCAN single point (50 atoms, 84 k-points): 21 s on 16 vCPUs (AMD EPYC).", "r²SCAN single point with band energies, 5 runs (50 atoms, 18 k-points): from 13 s (bands at 29 k-points) to 29 s (bands at 73 k-points) on 16 vCPUs (AMD EPYC), summing to 96 s.", "r²SCAN+SOC single point with band energies (50 atoms, 18 k-points, with a search for the band edges over many further k-points): 2.0 min on 16 vCPUs (AMD EPYC).", "Together these used 65 vCPU-minutes."]}}